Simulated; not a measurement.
{"formula": "InSe3", "space_group": "P1", "property": "relaxed structure and formation energy", "method": {"name": "r²SCAN+rVV10", "program": "dft"}, "notes": ["A learned potential took the relaxation's first steps, and DFT finished it. No distortion of lower symmetry was looked for, except any that an order of spins or orbitals brings, so the crystal may be unstable against one.", "The hull is built from a list of measured and predicted phases of these elements, in the same method. Most of those were relaxed by a learned potential and then loosely by DFT, which in a few left the potential's cell as it was.", "A label such as In1 counts that element's sites, in the structure's order.", "The formation energy is relative to fcc In and trigonal Se.", "The gap in r²SCAN+rVV10 is typically 20 to 30% too narrow, by our tests."], "structure": {"cell": {"a": 5.787, "b": 5.901, "c": 7.24, "alpha": 90.81, "beta": 93.73, "gamma": 104.61}, "sites": [["In", "1a", 0, 0, 0], ["In", "1a", 0.3507, 0.5969, 0.7395], ["Se", "1a", 0.0076, 0.5737, 0.946], ["Se", "1a", 0.4418, 0.2486, 0.9502], ["Se", "1a", 0.4413, 0.521, 0.4055], ["Se", "1a", 0.6388, 0.0351, 0.7521], ["Se", "1a", 0.8409, 0.7524, 0.4572], ["Se", "1a", 0.8791, 0.1167, 0.316]], "relaxed_in": "r²SCAN+rVV10", "before_relaxation": {"source": "a calculated one from the Alexandria database", "space_group": "P1", "cell": {"a": 5.945, "b": 5.986, "c": 7.587, "alpha": 90.19, "beta": 90.48, "gamma": 104.14}, "sites": [["In", "1a", 0, 0, 0], ["In", "1a", 0.3677, 0.6047, 0.7522], ["Se", "1a", 0.0014, 0.5746, 0.9374], ["Se", "1a", 0.4423, 0.2472, 0.9524], ["Se", "1a", 0.4523, 0.5358, 0.4248], ["Se", "1a", 0.6542, 0.038, 0.761], ["Se", "1a", 0.8404, 0.7673, 0.4592], ["Se", "1a", 0.8765, 0.1203, 0.3079]]}}, "values": {"formation_energy_eV_per_atom": -0.303, "energy_above_hull_meV_per_atom": 118, "cohesive_energy_eV_per_atom": 2.99, "band_gap_eV": 1.23, "gap_is_direct": false, "least_direct_gap_eV": 1.32, "density_g_per_cm3": 4.89, "volume_Å3_per_atom": 29.83, "magnetic_order": "none", "dimensions_of_bonding": 3, "is_polar": true, "nearest_neighbours_Å": {"Se–Se": 2.36, "In–Se": 2.54}, "neighbours": {"In1": "5 Se (4 at 2.55 to 2.72 and 1 at 3.40 Å) [InSe₄ tetrahedron, angles 101 to 119°; 1 more Se at 3.71 Å]", "In2": "4 Se at 2.54 to 2.71 Å [InSe₄, with angles of 84 to 142°]", "Se1": "3 In (1 at 2.54, 1 at 2.55 and 1 at 3.40 Å, the nearest two 104° apart)", "Se2 and Se4": "1 Se at 2.41 Å and 2 In at 2.66 to 2.72 Å", "Se3 and Se6": "1 Se at 2.36 to 2.37 Å and 1 In at 2.56 to 2.57 Å (Se–Se–In 92 to 98°)", "Se5": "2 Se at 2.36 and 2.37 Å (110° apart)"}, "lowest_mixture_of_other_formulas": [{"formula": "In2Se3", "space_group": "I4_1/amd", "share_of_atoms": 0.625, "formation_energy_eV_per_atom": -0.674, "structure_is_by_analogy": true}, {"formula": "Se", "share_of_atoms": 0.375}], "energy_above_that_mixture_meV_per_atom": 118}, "notes_on_the_results": {"notes": ["Through its 5 Se, In1 shares an edge with 1 In, and corners with 4 In (In–Se–In 102 to 164°). Through its 4 Se, In2 shares an edge with 1 In, and corners with 2 In (In–Se–In 102 to 104°).", "Another structure of this formula, one from Alexandria in space group P1 too but with its atoms arranged differently, lies 56 meV per atom below the crystal. That structure has a formation energy of −0.358 eV per atom and 29.0 Å³ per atom, and is listed with 8 atoms in its primitive cell. On its own mesh of k-points, that structure's gap is 1.0 eV in r²SCAN+rVV10.", "No moments survive from a start with parallel spins.", "The band gap is indirect, from a point near k = (0.46, −0.31, 0.09) to a point near k = (0.26, −0.28, 0.02). At their nearest, the two edges' k-points lie 0.23 Å⁻¹ apart. The least direct gap lies at a point near k = (0.26, −0.28, 0.02). Here k is in the reciprocal axes of the conventional cell."], "on_the_method": {"known_error": "On compounds with a large volume per atom in our tests, it missed measured formation enthalpies by 0.06 eV per atom and volumes by 1.7% on average. Its competing phases and elements may have used any of our builds. Put on one zero, their energies agreed within 0.13 meV per atom in nine of ten, but about one magnetic run in fifty ended in another state."}}, "run_times": {"relaxation_and_ground_state": ["The learned potential PET-MAD, first guess at the structure, which DFT may not use (8 atoms): 14 s on 4 vCPUs (AMD EPYC).", "r²SCAN+rVV10 single point (8 atoms, 48 k-points, spin-polarised): 28 s on 4 vCPUs (AMD EPYC).", "r²SCAN+rVV10 single point (8 atoms, 180 k-points): 15 s on 16 vCPUs (AMD EPYC).", "r²SCAN+rVV10 relaxation (8 atoms, 48 k-points, 10 steps): 19 s on 16 vCPUs (AMD EPYC).", "r²SCAN+rVV10 single point with band energies (8 atoms, 48 k-points, bands at 156 k-points): 19 s on 16 vCPUs (AMD EPYC).", "r²SCAN+rVV10 single point with band energies, 2 runs (8 atoms, 48 k-points): 17 s (bands at 15 k-points) and 24 s (bands at 31 k-points) on 4 vCPUs (AMD EPYC).", "Together these used 20 vCPU-minutes."]}}